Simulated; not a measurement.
{"formula": "C16H6O8Pb2", "space_group": "C2/m", "property": "point defect", "of": {"defect": "F on O's site", "site": ["O", "8j", 0.2047, 0.1908, 0.7917]}, "method": {"name": "r²SCAN+rVV10 supercell at one k-point, searched from several starting structures in PBEsol, relaxed in VASP, given its energies by single points in our DFT code, corrected for its size, and set against HSE06's band edges", "program": "VASP 6.6.1 for the supercells' structures, with our DFT code for their energies, our DFT code for the band edges and the permittivity, and pydefect 0.10.1 for the correction", "known_error": "Twenty donors' levels were 0.15 eV from measured ones on average, but the seven deeper than 0.1 eV were 0.4 off and the worst 1.4; formation energies were 0.5 eV off for Schottky and Frenkel pairs, nearly all in halides, and a like calculation of neutral oxygen vacancies was 0.8 eV off. All those tests but the oxygen vacancies' had VASP's energies for the supercells, and not our DFT code's. The cells weren't relaxed again in our DFT code, which would usually change the energies only slightly. A capture's relaxation and emission peak are more sensitive to that."}, "notes": ["Charges from +1 to −1 were calculated, in a supercell of 96 atoms whose images lie 9.5 Å apart. There, at one mean-value k-point, away from Γ, VASP relaxed twelve defect structures with PBEsol, and then, with r²SCAN+rVV10, the best at each charge that the defect held. A relaxation stops, often at its first step in the second functional, once it is predicted to gain under 4 meV more in the first or 8 meV in the second, and that gain is counted. One that runs out of steps may have up to 50 meV left. The size correction (after Kumagai and Oba) uses a static permittivity of 5.8 to 9.5 by axis. Of two sites it is on the one that is lowest at a charge of +1, by 0.04 eV in PBEsol. Its other charges were started only there, and on another site its levels may differ.", "The remaining notes are on the crystal's structure and ground state.", "The gap in r²SCAN+rVV10 is typically 20 to 30% too narrow, by our tests."], "caution": "Some of these results are doubtful; see the notes after them.", "values": {"host_band_gap_eV": 3.25, "stable_charges": [1, 0, -1], "transition_levels": [{"charges": "+1/0", "above_valence_band_eV": 2.36, "below_conduction_band_eV": 0.89}, {"charges": "0/-1", "above_valence_band_eV": 2.41, "below_conduction_band_eV": 0.84}], "formation_energy_with_fermi_level_at_valence_band_top_eV": {"+1": 0.1, "0": 2.46, "-1": 4.87}, "formation_energy_with_fermi_level_in_mid_gap_eV": 1.73, "growth_for_these_energies": {"chemical_potentials_from_elements_at_0_K_eV": {"F": -3.66, "O": -2.38}, "in_equilibrium_with": ["the phases into which the crystal would decompose, in its place", "elemental C", "solid H₂O from the Materials Project", "solid PbCO₃ from the Materials Project", "solid Pb₃(CO₃)₂(OH)₂ from our own calculations", "solid Pb₂(CO₃)F₂ from the Materials Project"]}, "unpaired_electrons": {"+1": 0, "0": 1, "-1": 0}, "capture_of_a_carrier": {"charge_before": 0, "captures": "hole", "zero_phonon_line_eV": 2.36, "relaxation_energy_eV": 0.5, "mean_phonon_energy_meV": 122, "huang_rhys_factor": null, "classical_barrier_to_nonradiative_capture_eV": null, "emission_peak_if_radiative_eV": 1.86, "emission_width_at_300_K_eV": 0.59}}, "structure": {"cell": {"a": 9.13, "b": 18.686, "c": 4.608, "beta": 117.89}, "sites": [["Pb", "4g", 0, 0.2254, 0], ["H", "4i", 0.113, 0, 0.396], ["H", "8j", 0.0911, 0.3847, 0.7246], ["C", "4i", 0.1986, 0, 0.6556], ["C", "4i", 0.4344, 0, 0.3263], ["C", "8j", 0.1305, 0.4361, 0.8449], ["C", "8j", 0.1889, 0.1323, 0.6407], ["C", "8j", 0.2466, 0.4358, 0.1757], ["O", "8j", 0.1202, 0.1274, 0.3308], ["O", "8j", 0.2047, 0.1908, 0.7917]], "relaxed_in": "r²SCAN+rVV10", "starting_structure": "a measured one from the Crystallography Open Database"}, "ground_state": {"method": "r²SCAN+rVV10", "program": "our DFT code", "energy_above_hull_meV_per_atom": 172, "magnetic_order": "none"}, "notes_on_the_results": {"notes": ["Aligned by the mean electrostatic potential, HSE06's valence-band top lies 0.25 eV below r²SCAN+rVV10's, and its conduction-band bottom 0.36 eV above r²SCAN+rVV10's, whose gap is 2.64 eV with the supercell's settings. These values leave out spin–orbit coupling, which hardly changes the ground state's gap. Unless it is said below, a deep level stays put while those edges move, so its depth changes by that edge's shift.", "The formation energies and levels are from single points in our DFT code with r²SCAN+rVV10, at the same k-point, on the structures that VASP relaxed: the perfect cell's and the defect's at charges of +1, 0 and −1. The elements' energies are our DFT code's too, as the chemical potentials are. The structures, the spins, the orbitals that decide which states count and the relaxation that follows a capture are VASP's. So are r²SCAN's own gap and band edges above.", "At a charge of +1, it has 1 C at 1.38 Å, where O had 1 C at 1.27 Å. At a charge of 0, with one unpaired electron and 65% of the atoms' spin on four C and one O, it has 1 C at 1.42 Å, where O had 1 C at 1.27 Å. At a charge of −1, it has 2 H at 2.00 to 2.32 Å and 2 Pb at 2.35 to 2.38 Å, where O had 1 C at 1.27 Å and 1 Pb at 2.55 Å (of which 1 C is now 3.11 Å away), and lies 2.2 Å off the site.", "By these energies the crystal can't form from H₂ and O₂ at 1000 K and 1 bar (−0.71 eV for H and −1.10 eV for O), so, of the growths that its competing phases allow, the one that needs the least of those gases is taken, whether or not it is the best. These energies put the crystal 172 meV per atom above its competing phases of other formulas, so it is taken as level with them, which narrows the chemical potentials' range or fixes them.", "At a charge of 0 the defect can capture a hole from the valence-band top, which frees 2.36 eV. The atoms then move, by 2.9 amu^½ Å in mass-weighted distance, and give 0.50 eV to phonons, so the emission peaks at 1.86 eV. Of that relaxation, 0.20 eV is the correction for the cell's size, mostly for the ions' polarisation beyond it. The motion and its forces are only those within the cell. By the forces that set off that motion, the phonons' mean energy is 122 meV. That makes the band 0.58 eV wide at half its height in the cold, and 0.59 eV at 300 K. The classical barrier to capture and the Huang–Rhys factor are too sensitive to the small forces that were left on the initial structure to be given. Any error in HSE06's gap passes into these energies. Stiff modes rule the phonons' mean energy, and far softer ones the atoms' motion, so a Huang–Rhys factor made from that energy couldn't be trusted. In our tests in GaN, this method's emission peaks were 0.15 to 0.9 eV too low.", "No growth is in equilibrium with so unstable a crystal. Its own atoms' chemical potentials are on average 0.17 eV higher than those that are used, and one element's may be many times that, which would shift the formation energies, but not the levels.", "The charge 0 is stable by only 0.02 eV, which is within this method's error, so it may not be stable at all. At a charge of −1 it has moved so far that it is really an interstitial beside a vacancy. Only the nearest neighbours are listed, so longer bonds may be left out. In such a compound of Pb, HSE06's gap may be too wide as well as too narrow, and the levels' depths err with it. The edges' error also passes into the formation energies of charged states, and of those with a shallow or localised carrier."]}, "run_times": {"this_property": ["Our DFT code, r²SCAN single point (32 atoms, 36 k-points): 16 s on 4 vCPUs (AMD EPYC).", "Our DFT code, r²SCAN single point (32 atoms, 120 k-points): 10 s on 16 vCPUs (AMD EPYC).", "Our DFT code, r²SCAN single point with band energies, 3 runs (32 atoms, 36 k-points): from 9 s (bands at 33 k-points) to 14 s (bands at 99 k-points) on 16 vCPUs (AMD EPYC), summing to 32 s.", "Our DFT code, HSE06 single point with band energies (32 atoms, 36 k-points, bands at 1 k-point): 2.1 min on 16 vCPUs (AMD EPYC).", "Our DFT code, r²SCAN single point with band energies (32 atoms, 63 k-points, bands at 4 k-points): 6 s on 16 vCPUs (AMD EPYC).", "Our DFT code, r²SCAN DFPT Γ-point phonons, permittivity and Born charges with their ground state (32 atoms, 54 k-points, further k-points of its own for the field's response): 73 s on 16 vCPUs (AMD EPYC).", "pydefect, finite-size charge corrections, 14 runs: 2 to 3 s each on 4 vCPUs, summing to 30 s.", "Our DFT code, r²SCAN+rVV10 single point, 4 runs (96 atoms, 1 k-point): from 52 s (charged cell) to 77 s (spin-polarised) on 4 vCPUs (Intel Xeon), summing to 4.0 min.", "Our DFT code, r²SCAN+rVV10 single point with band energies (32 atoms, 63 k-points, bands at 4 k-points): 65 s on 4 vCPUs (Intel Xeon).", "Its runs, timed or not, include those on the perfect crystal, and any on an element, but not those behind its hull of competing phases."]}}